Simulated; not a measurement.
{"series": "Fluorite oxides with 3 Sr on cation sites and 3 anion vacancies, in a cell of 32 formula units, stress-free", "what_changes": "the host", "about": "These values are gathered from the members' own records, and the series may have further members that aren't given here. A pair of members is compared in the methods that have both. The methods disagree on it if two put it in opposite orders, each by more than any stated margin, and it's otherwise too close to tell if one is within that margin. Signs are counted likewise. A percentage is null where the mean size is within the margin. Agreement between methods doesn't show that they're right.", "quantities": [{"quantity": "the monoclinic (P2₁/c) phase's energy over the polar phase's, in meV per formula unit", "methods_and_checks": ["DFT, from structures that the learned potential PET-MAD proposed. Each semilocal functional has its own relaxations, and any other method is a single point on those of r²SCAN+rVV10. The nearest checks against measurements follow, for r²SCAN+rVV10. The tetragonal phase's energy over the monoclinic's at 0 K, against the heats of that change in hot HfO2 and ZrO2: 28% too high on 2 values (mark 30%); the change is 98% off. This missed our marks. Whether the dopants with which one lab found a high remanent polarisation (Y, La, Sr, Ba, Nd, Sm and Er) favour polar over monoclinic HfO2, at 6.25%, more than those with a low one (Al, Ga, In, Mg, Co and Ni): 42 of 42 pairs go the right way. This met our marks. The order within either group wasn't tested. Which way HfO2's phases move with more Y, Sr, Ba, Mg or Ce, against experiment: 5 of 6 go the right way. This met our marks. The wrong one is Mg's."], "members": [{"member": "Hf0.5Zr0.5O2", "r²SCAN+rVV10": -16.4, "r²SCAN": -27.3, "PBEsol": -28.1, "LDA": -18.8, "HSE06": -35.3}, {"member": "HfO2", "note": "The polar phase isn't kept in PBEsol and LDA. Its own record lists a doubt. The cell that is listed as the polar phase is strongly distorted, and lies 27% of the way to the tetragonal phase.", "r²SCAN": -58.9, "HSE06": -69.1}, {"member": "ZrO2", "note": "The polar phase isn't kept in LDA.", "r²SCAN+rVV10": -9.7, "r²SCAN": -23.3, "PBEsol": -25.9, "HSE06": -37.3}]}, {"quantity": "the tetragonal (P4₂/nmc) phase's energy over the polar phase's, in meV per formula unit", "methods_and_checks": ["DFT, from structures that the learned potential PET-MAD proposed. Each semilocal functional has its own relaxations, and any other method is a single point on those of r²SCAN+rVV10. The nearest checks against measurements follow, for r²SCAN+rVV10. The tetragonal phase's energy over the monoclinic's at 0 K, against the heats of that change in hot HfO2 and ZrO2: 28% too high on 2 values (mark 30%); the change is 98% off. This missed our marks. Whether the dopants with which one lab found a high remanent polarisation (Y, La, Sr, Ba, Nd, Sm and Er) favour polar over monoclinic HfO2, at 6.25%, more than those with a low one (Al, Ga, In, Mg, Co and Ni): 42 of 42 pairs go the right way. This met our marks. The order within either group wasn't tested. Which way HfO2's phases move with more Y, Sr, Ba, Mg or Ce, against experiment: 5 of 6 go the right way. This met our marks. The wrong one is Mg's."], "members": [{"member": "Hf0.5Zr0.5O2", "note": "In r²SCAN+rVV10 the tetragonal cell is nearer to the cubic phase than to the tetragonal one. Its own record lists a doubt. The cell that is listed as tetragonal is so only on average. It has distorted with the cell's own period, and only 66% of the Hf and Zr that could have eight bonds keep them. An undistorted tetragonal phase would lie higher.", "r²SCAN+rVV10": -46.3, "r²SCAN": -39.8, "PBEsol": -43.8, "LDA": -61.8, "HSE06": -40.9}, {"member": "HfO2", "note": "The polar phase isn't kept in PBEsol and LDA. Its own record lists a doubt. The cell that is listed as the polar phase is strongly distorted, and lies 27% of the way to the tetragonal phase. The cell that is listed as tetragonal is so only on average. It has distorted with the cell's own period, and only 33% of the Hf and Zr that could have eight bonds keep them. An undistorted tetragonal phase would lie higher.", "r²SCAN": -68.8, "HSE06": -68.7}, {"member": "ZrO2", "note": "The polar phase isn't kept in LDA. In r²SCAN+rVV10 the tetragonal cell is nearer to the cubic phase than to the tetragonal one. Its own record lists a doubt. The cell that is listed as tetragonal is so only on average. It has distorted with the cell's own period, and only 39% of the Hf and Zr that could have eight bonds keep them. An undistorted tetragonal phase would lie higher.", "r²SCAN+rVV10": -77.6, "r²SCAN": -69.5, "PBEsol": -73.2, "HSE06": -69.3}]}, {"quantity": "the polar phase's gap, in eV", "methods_and_checks": ["DFT, from structures that the learned potential PET-MAD proposed. Each semilocal functional has its own relaxations, and any other method is a single point on those of r²SCAN+rVV10. The gap counts a defect's level. The nearest checks against measurements follow. The HSE06 gap, against a film of Hf0.5Zr0.5O2: 6% too high on 1 value (mark 10%). This met our marks."], "members": [{"member": "Hf0.5Zr0.5O2", "r²SCAN+rVV10": 4.07, "r²SCAN": 4.09, "PBEsol": 3.58, "LDA": 3.58, "HSE06": 5.17}, {"member": "HfO2", "note": "The polar phase isn't kept in PBEsol and LDA. Its own record lists a doubt. The cell that is listed as the polar phase is strongly distorted, and lies 27% of the way to the tetragonal phase.", "r²SCAN+rVV10": 4.4, "r²SCAN": 4.46, "HSE06": 5.48}, {"member": "ZrO2", "note": "The polar phase isn't kept in LDA.", "r²SCAN+rVV10": 4.02, "r²SCAN": 4.04, "PBEsol": 3.54, "HSE06": 5.11}], "agreement": {"margin": 0.03, "all methods": {"on_each_member's_sign": {"agree": 3, "disagree": 0}, "on_each_pair's_order": {"agree": 3, "disagree": 0}}, "r²SCAN against r²SCAN+rVV10": {"on_each_member's_sign": {"agree": 3, "disagree": 0}, "on_each_pair's_order": {"agree": 3, "disagree": 0}, "mean_difference": 0.0333, "mean_absolute_difference_as_percent_of_the_mean_size": 0.8, "mean_absolute_difference_in_changes_between_members_as_percent_of_their_mean_size": 10.5}, "HSE06 against r²SCAN+rVV10": {"on_each_member's_sign": {"agree": 3, "disagree": 0}, "on_each_pair's_order": {"agree": 3, "disagree": 0}, "mean_difference": 1.09, "mean_absolute_difference_as_percent_of_the_mean_size": 26.2, "mean_absolute_difference_in_changes_between_members_as_percent_of_their_mean_size": 5.3}, "PBEsol against r²SCAN+rVV10": {"on_each_member's_sign": {"agree": 2, "disagree": 0}, "on_each_pair's_order": {"agree": 1, "disagree": 0}, "mean_difference": -0.485, "mean_absolute_difference_as_percent_of_the_mean_size": 12.0, "mean_absolute_difference_in_changes_between_members_as_percent_of_their_mean_size": 20.0}}}]}